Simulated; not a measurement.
{"formula": "Ba3Sr2", "space_group": "R-3m", "property": "plasma frequency and Fermi velocity", "method": {"name": "r²SCAN", "program": "The DFT code and BoltzTraP2 26.3.1", "known_error": "In our tests on 28 metals, its plasma frequencies missed the measured ones by 13% in the median and were mostly too high, most of all in the magnets Fe and FeSn, at 1.7 and 2.6 times the measured."}, "notes": ["BoltzTraP2 interpolated the bands from 256 irreducible k-points. The sums over the Fermi surface are at 300 K, without spin–orbit coupling. The plasma frequency is Drude's, unscreened. All electrons are taken to have one mean free path λ, which isn't calculated. Correlations that make electrons heavier are left out.", "These are the figures of the magnetic order that is given, and can change much with that order."], "caution": "The crystal's structure or ground state is in some doubt; see the notes after the results.", "structure": {"cell": {"a": 4.507, "c": 54.888}, "sites": [["Ba", "3a", 0, 0, 0], ["Ba", "6c", 0, 0, 0.202], ["Sr", "6c", 0, 0, 0.3992]], "relaxed_in": "r²SCAN", "starting_structure": "a calculated one from the Alexandria database"}, "values": {"plasma_frequency_eV": 1.28, "rms_fermi_velocity_1e5_m_per_s": 1.94, "resistivity_times_mean_free_path_1e-16_ohm_m2": 66.7, "lowest_plasma_frequency_eV": 0.39, "highest_plasma_frequency_eV": 1.54, "resistivity_times_mean_free_path_along_best_axis_1e-16_ohm_m2": 46.6, "resistivity_times_mean_free_path_along_worst_axis_1e-16_ohm_m2": 489}, "ground_state": {"method": "r²SCAN", "program": "dft", "energy_above_hull_meV_per_atom": 13, "magnetic_order": "antiferromagnetic"}, "notes_on_the_results": {"notes": ["The plasma frequency is 1.54 eV in the ab plane and 0.39 along c, with a root mean square of 1.28. On their own k-mesh, these sums have 1.06 states per eV and atom at the Fermi level.", "The resistivity times λ is 46.6 × 10⁻¹⁶ Ω m² in the ab plane and 489 along c, with a harmonic mean of 66.7.", "The remaining notes are on the crystal's structure and ground state.", "DFT often gives a metal weak moments that the real one lacks, so this one's may not be real."]}, "run_times": {"this_property": ["r²SCAN single point with band energies, 7 runs (10 atoms, 169 k-points, spin-polarised): from 29 s (bands at 16 k-points) to 2.0 min (bands at 320 k-points) on 16 vCPUs (AMD EPYC), summing to 8.7 min.", "BoltzTraP2, band interpolation and Boltzmann transport, 4 runs (10 atoms): from 3 s (32 bands, 16 irreducible k-points) to 5 s (34 bands, 256 irreducible k-points) on 4 vCPUs (AMD EPYC), summing to 16 s.", "Together these used 2.3 vCPU-hours."]}}